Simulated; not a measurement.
{"formula": "HfCuAg", "space_group": "P4/nmm", "property": "magnetic ground state among collinear orders", "method": {"name": "r²SCAN", "program": "dft", "known_error": "On metals with no moment on V to Ni or in an f shell in our tests, it told rightly whether a magnet has a net moment or is an antiferromagnet in 4 of 7, gave moments to 7 of 18 that have no magnetic order, and made weak magnets' moments several times too large. Its competing phases and elements may have used any of our builds. Put on one zero, their energies agreed within 0.13 meV per atom in nine of ten, but about one magnetic run in fifty ended in another state."}, "notes": ["The moments are spins alone, and a site's is that within a sphere whose radius is about 0.4 of its atom's shortest bond.", "The values with spin–orbit coupling rest on a further run, with no atom moved and the spins started along c. All the others leave it out.", "The polarisation is averaged over about 0.1 eV."], "caution": "Some of these results are doubtful; see the notes after them.", "values": {"magnetic_order": "ferromagnetic", "kind_of_order_is_decided_in_this_method": false, "net_moment_μB_per_formula_unit": 0.34, "magnetisation_T": 0.08, "site_moments_μB": {"Hf": 0.15}, "spin_polarisation_at_fermi_level_percent": 0, "with_spin_orbit": {"sizes_of_spin_moments_μB": {"Hf": 0.16}, "net_spin_moment_μB_per_formula_unit": 0.38}, "without_it_on_the_same_k_points": {"sizes_of_spin_moments_μB": {"Hf": 0.17}, "net_spin_moment_μB_per_formula_unit": 0.38}, "list_of_orders": [{"order": "parallel spins", "energy_meV_per_magnetic_atom": 0}, {"order": "spins opposed in none of the Hf–Hf pairs at 4.70 Å and all at 5.26 Å", "energy_meV_per_magnetic_atom": 0.4}, {"order": "spins opposed in all of the Hf–Hf pairs at 4.70 Å and all at 5.26 Å", "energy_meV_per_magnetic_atom": 3.9}, {"order": "no moments", "energy_meV_per_magnetic_atom": 7.6}]}, "structure": {"origin_choice": 2, "cell": {"a": 3.387, "c": 8.731}, "sites": [["Hf", "2c", 0.25, 0.25, 0.2318], ["Cu", "2c", 0.25, 0.25, 0.9286], ["Ag", "2c", 0.25, 0.25, 0.5836]], "relaxed_in": "r²SCAN", "starting_structure": "a calculated one from the Open Quantum Materials Database"}, "ground_state": {"method": "r²SCAN", "program": "dft", "energy_above_hull_meV_per_atom": 101}, "notes_on_the_results": {"notes": ["By their coarse meshes of k-points, the list's energies can be several meV off.", "The magnetic order is undecided, since the lowest states are too close to rank with confidence. One of them has opposed spins and no net moment, and the values are for another. DFT often gives a metal weak moments that the real one lacks, so this one's may not be real.", "This is the lowest state found from seven collinear starts. The list's distances and energies, per Hf, are from rougher runs with fewer k-points, on the structure relaxed from parallel spins. With the two compared states relaxed and with the full k-points, the best other state lies within 0.1 meV per Hf of it."]}}